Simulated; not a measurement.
{"material": "amorphous In₂O₃ on 4H-SiC", "family": "amorphous insulators on GaN and silicon carbide", "design": {"channel": "4H-SiC", "host": "In", "guest": null, "share": 0.4, "nitrogen": 0}, "what": "one cell of amorphous In₂O₃", "formula": "In46O69", "method": "Quenched from the melt with the learned potential PET-MAD, which also gave the vibrations, and relaxed with its cell in r²SCAN (our DFT code). The gap with vibrations is from one snapshot, so its difference from the gap at rest is noisy. A gap is at Γ. It passes over one filled level for every 20 anions, and up to as many empty ones that are spread over fewer than ten atoms. The optical permittivity is from r²SCAN in VASP.", "check_against_measurements": {"summary": "Barriers for holes were compared with 18 photoemission values from three groups, mostly of simple oxides on GaN. A change of insulator within one group's values was 0.63 eV off, against 1.03 eV for predicting no change, but among the metal oxides alone it was hardly better than predicting no change. Barriers for electrons failed the same check (1.6 eV off, no better than no change), and oxynitrides, the interface's own dipole and the other properties are unchecked.", "properties": {"barrier for holes": {"bar": "missed, with an error in a change of 0.63 eV, where 0.5 was allowed and predicting no change gives 1.03", "least_change_taken_as_resolved": "0.65 eV"}}, "failed": {"barrier for electrons": "an error in a change of 1.63 eV, against a bar of 0.50 and 1.60 for predicting no change"}}, "caveats": ["The hybrid's gaps of these glasses can miss those of real films by about 2 eV either way. Silica's is 9.9 eV against a measured 8.9 (Afanas'ev and Stesmans, 2000), and MgO's barriers on GaN are 2.3 eV for holes and 0.1 for electrons, against a measured 1.2 and 2.8 (Supardan and colleagues, 2019)."], "caution": "Some of these results are doubtful; see the notes after them.", "quench_ps": 13.8, "partly_crystallised": false, "density_g_cm3": 6.646, "optical_permittivity_zz": 4.585, "gap_ev": {"r2scan": 1.177, "hse06": 2.145, "dielectric_dependent_pbe0": 2.576, "dielectric_dependent_pbe0_with_vibrations": 2.43}, "cations": {"In": {"anions_around": 5.478, "median_bond_angstrom": 2.168}}, "largest_force_left_ev_angstrom": 0.047, "structure_from_learned_potential": {"lattice_angstrom": [[11.695, 0.0, 0.0], [0.0, 11.695, 0.0], [0.0, 0.0, 11.695]], "sites_fractional": [["In", 0.5718, 0.0456, 0.4781], ["In", 0.5559, 0.729, 0.7998], ["In", 0.1385, 0.9456, 0.0941], ["In", 0.401, 0.4028, 0.0541], ["In", 0.116, 0.5134, 0.9409], ["O", 0.057, 0.9543, 0.937], ["O", 0.7236, 0.4681, 0.1639], ["O", 0.0706, 0.6864, 0.561], ["In", 0.7456, 0.5223, 0.6126], ["In", 0.6845, 0.938, 0.9726], ["O", 0.9792, 0.4744, 0.4753], ["O", 0.5087, 0.8758, 0.436], ["In", 0.4363, 0.2019, 0.6705], ["O", 0.2912, 0.4369, 0.3142], ["O", 0.4212, 0.6088, 0.4917], ["O", 0.5388, 0.2148, 0.8287], ["O", 0.5854, 0.6792, 0.3222], ["O", 0.8997, 0.0039, 0.7314], ["O", 0.4173, 0.0476, 0.5765], ["In", 0.6242, 0.5792, 0.0404], ["O", 0.9773, 0.3944, 0.23], ["In", 0.3263, 0.6681, 0.8887], ["In", 0.5997, 0.8563, 0.2731], ["In", 0.0313, 0.0986, 0.6515], ["O", 0.2638, 0.8371, 0.511], ["O", 0.8866, 0.5163, 0.7128], ["In", 0.8995, 0.3026, 0.4183], ["O", 0.9191, 0.7519, 0.773], ["O", 0.6551, 0.7168, 0.6481], ["In", 0.5996, 0.3275, 0.4938], ["O", 0.0468, 0.1885, 0.7984], ["In", 0.3192, 0.9387, 0.6752], ["In", 0.7964, 0.8495, 0.683], ["O", 0.8028, 0.6568, 0.0327], ["O", 0.841, 0.9771, 0.0644], ["O", 0.1021, 0.6255, 0.342], ["O", 0.5456, 0.1966, 0.3736], ["In", 0.11, 0.0952, 0.3353], ["O", 0.1076, 0.334, 0.9757], ["In", 0.6886, 0.2401, 0.9395], ["O", 0.9255, 0.4853, 0.9454], ["In", 0.0563, 0.5219, 0.6376], ["O", 0.2915, 0.1331, 0.323], ["In", 0.3771, 0.2827, 0.3619], ["In", 0.4107, 0.8596, 0.0503], ["O", 0.1394, 0.9246, 0.7035], ["O", 0.7582, 0.4043, 0.47], ["O", 0.2149, 0.5032, 0.55], ["O", 0.4344, 0.282, 0.1847], ["In", 0.8351, 0.6203, 0.8588], ["In", 0.939, 0.6596, 0.4279], ["O", 0.078, 0.5717, 0.1024], ["O", 0.6107, 0.1838, 0.6004], ["O", 0.3127, 0.7083, 0.2993], ["O", 0.9353, 0.0482, 0.304], ["O", 0.4137, 0.3229, 0.5307], ["In", 0.1625, 0.7002, 0.1862], ["In", 0.2145, 0.2756, 0.8388], ["O", 0.7398, 0.0775, 0.87], ["O", 0.7623, 0.6349, 0.4747], ["O", 0.3884, 0.8179, 0.7839], ["O", 0.2512, 0.7777, 0.0409], ["O", 0.4924, 0.7125, 0.9719], ["O", 0.3279, 0.2461, 0.9861], ["O", 0.7018, 0.9927, 0.3359], ["In", 0.3357, 0.8918, 0.3504], ["O", 0.6784, 0.8278, 0.1214], ["O", 0.4363, 0.5824, 0.7629], ["In", 0.0837, 0.8617, 0.5447], ["In", 0.903, 0.5278, 0.1278], ["In", 0.9431, 0.3394, 0.8413], ["O", 0.5739, 0.3942, 0.9793], ["O", 0.907, 0.8419, 0.5064], ["O", 0.1524, 0.6606, 0.8327], ["O", 0.476, 0.5429, 0.1358], ["O", 0.5866, 0.4454, 0.6383], ["O", 0.7824, 0.244, 0.2944], ["In", 0.3773, 0.4805, 0.6192], ["In", 0.0726, 0.8167, 0.8311], ["In", 0.8557, 0.7972, 0.1359], ["In", 0.0172, 0.2714, 0.1109], ["O", 0.7795, 0.2927, 0.7871], ["O", 0.0274, 0.8121, 0.1416], ["O", 0.3023, 0.0139, 0.0364], ["In", 0.3064, 0.1526, 0.1458], ["O", 0.181, 0.9296, 0.2734], ["O", 0.2947, 0.5058, 0.9596], ["O", 0.306, 0.1144, 0.7726], ["O", 0.0746, 0.2649, 0.3955], ["O", 0.3636, 0.3534, 0.7533], ["O", 0.1188, 0.1317, 0.149], ["O", 0.6603, 0.5733, 0.8555], ["In", 0.9208, 0.0627, 0.9106], ["In", 0.7125, 0.5434, 0.327], ["In", 0.5669, 0.7161, 0.4993], ["In", 0.7921, 0.0917, 0.2005], ["O", 0.0874, 0.0327, 0.5021], ["O", 0.8809, 0.165, 0.551], ["O", 0.5598, 0.4327, 0.3442], ["O", 0.6588, 0.1722, 0.1018], ["O", 0.8898, 0.2225, 0.9955], ["O", 0.7036, 0.8255, 0.839], ["O", 0.7163, 0.9795, 0.5815], ["In", 0.2379, 0.66, 0.4653], ["In", 0.5359, 0.4299, 0.8106], ["O", 0.0997, 0.4162, 0.7724], ["O", 0.4464, 0.9185, 0.2129], ["In", 0.116, 0.4382, 0.3545], ["In", 0.8485, 0.0049, 0.4519], ["In", 0.7551, 0.1335, 0.6928], ["In", 0.4306, 0.5641, 0.3032], ["In", 0.4196, 0.1071, 0.9137], ["In", 0.6214, 0.2991, 0.2243], ["O", 0.859, 0.6538, 0.2632], ["O", 0.5153, 0.9706, 0.9588]]}, "structure_after_r2scan": {"lattice_angstrom": [[11.622, -0.005, -0.03], [-0.005, 11.603, 0.082], [-0.03, 0.082, 11.833]], "sites_fractional": [["In", 0.5722, 0.045, 0.4805], ["In", 0.557, 0.7271, 0.7978], ["In", 0.1376, 0.9459, 0.0945], ["In", 0.4014, 0.4019, 0.0554], ["In", 0.1161, 0.5151, 0.9427], ["O", 0.0589, 0.9583, 0.937], ["O", 0.723, 0.4683, 0.1653], ["O", 0.0707, 0.6847, 0.56], ["In", 0.7478, 0.5177, 0.6119], ["In", 0.6848, 0.9351, 0.9713], ["O", 0.9783, 0.4731, 0.4755], ["O", 0.5082, 0.877, 0.4347], ["In", 0.4355, 0.2019, 0.6708], ["O", 0.2911, 0.4354, 0.3129], ["O", 0.4227, 0.6092, 0.4906], ["O", 0.5385, 0.219, 0.8299], ["O", 0.5848, 0.6801, 0.3218], ["O", 0.8993, 0.0057, 0.7323], ["O", 0.4164, 0.048, 0.5767], ["In", 0.6234, 0.5794, 0.0398], ["O", 0.9774, 0.3929, 0.2305], ["In", 0.3279, 0.6678, 0.8878], ["In", 0.5988, 0.8587, 0.2734], ["In", 0.0316, 0.1, 0.6517], ["O", 0.2631, 0.8392, 0.5097], ["O", 0.888, 0.5169, 0.7135], ["In", 0.8995, 0.3018, 0.4167], ["O", 0.9214, 0.754, 0.7742], ["O", 0.6553, 0.7205, 0.6475], ["In", 0.5978, 0.3274, 0.4937], ["O", 0.0464, 0.1899, 0.7968], ["In", 0.3193, 0.9385, 0.6744], ["In", 0.7966, 0.8502, 0.6829], ["O", 0.8024, 0.6581, 0.0325], ["O", 0.8409, 0.9774, 0.0645], ["O", 0.1012, 0.6265, 0.3423], ["O", 0.5463, 0.1951, 0.3753], ["In", 0.1105, 0.0934, 0.3346], ["O", 0.1072, 0.3333, 0.975], ["In", 0.6895, 0.2398, 0.9403], ["O", 0.9255, 0.4867, 0.9467], ["In", 0.0573, 0.5196, 0.6362], ["O", 0.2951, 0.1246, 0.324], ["In", 0.3764, 0.2793, 0.3622], ["In", 0.4115, 0.8575, 0.0518], ["O", 0.1391, 0.9266, 0.7027], ["O", 0.7577, 0.4028, 0.47], ["O", 0.2155, 0.5022, 0.5484], ["O", 0.4336, 0.2801, 0.1866], ["In", 0.8351, 0.6221, 0.8592], ["In", 0.938, 0.6603, 0.4282], ["O", 0.0801, 0.5689, 0.104], ["O", 0.6092, 0.1841, 0.6028], ["O", 0.3133, 0.7103, 0.299], ["O", 0.9355, 0.0487, 0.3024], ["O", 0.4117, 0.322, 0.5289], ["In", 0.1626, 0.7, 0.187], ["In", 0.215, 0.2776, 0.8398], ["O", 0.7386, 0.0778, 0.8698], ["O", 0.7592, 0.6345, 0.475], ["O", 0.3891, 0.8167, 0.7816], ["O", 0.251, 0.7758, 0.0416], ["O", 0.4938, 0.712, 0.9701], ["O", 0.3286, 0.2456, 0.9866], ["O", 0.7042, 0.9913, 0.3354], ["In", 0.3348, 0.8969, 0.3496], ["O", 0.6745, 0.8273, 0.1221], ["O", 0.4363, 0.5811, 0.7624], ["In", 0.0833, 0.8609, 0.5472], ["In", 0.9028, 0.5283, 0.1284], ["In", 0.9434, 0.3421, 0.8415], ["O", 0.5739, 0.3948, 0.9808], ["O", 0.9055, 0.8403, 0.5076], ["O", 0.153, 0.6631, 0.8353], ["O", 0.4753, 0.5429, 0.1367], ["O", 0.5859, 0.4446, 0.638], ["O", 0.7826, 0.2431, 0.2936], ["In", 0.3791, 0.4808, 0.6176], ["In", 0.0746, 0.8204, 0.8341], ["In", 0.8532, 0.7976, 0.1371], ["In", 0.0179, 0.2723, 0.1108], ["O", 0.7794, 0.2945, 0.7866], ["O", 0.0259, 0.8105, 0.1381], ["O", 0.3019, 0.0128, 0.0371], ["In", 0.3097, 0.1486, 0.1468], ["O", 0.1767, 0.9259, 0.2735], ["O", 0.2959, 0.5037, 0.9572], ["O", 0.306, 0.113, 0.7732], ["O", 0.0774, 0.2634, 0.3963], ["O", 0.3618, 0.3528, 0.7504], ["O", 0.1213, 0.1326, 0.1508], ["O", 0.6611, 0.5718, 0.8556], ["In", 0.9204, 0.0647, 0.9101], ["In", 0.7122, 0.5436, 0.3267], ["In", 0.5701, 0.7156, 0.4977], ["In", 0.7915, 0.0908, 0.1997], ["O", 0.0788, 0.0327, 0.5011], ["O", 0.8807, 0.1678, 0.5512], ["O", 0.5592, 0.4326, 0.3438], ["O", 0.6576, 0.1733, 0.1024], ["O", 0.8887, 0.2235, 0.9959], ["O", 0.7053, 0.8241, 0.839], ["O", 0.7177, 0.9812, 0.5805], ["In", 0.2389, 0.6614, 0.4635], ["In", 0.5357, 0.4272, 0.8106], ["O", 0.1015, 0.419, 0.7741], ["O", 0.4448, 0.9206, 0.2115], ["In", 0.1161, 0.4386, 0.3555], ["In", 0.851, 0.0064, 0.4515], ["In", 0.7557, 0.1353, 0.6929], ["In", 0.43, 0.565, 0.3024], ["In", 0.4186, 0.1074, 0.9138], ["In", 0.6217, 0.2995, 0.2249], ["O", 0.8585, 0.654, 0.2643], ["O", 0.5147, 0.9693, 0.9578]]}, "notes_on_the_results": {"known_limit": "Against 12 measured cases on GaN and SiC, ten of this method's conduction edges were within about 0.8 eV, as often high as low. MgO's was about 3 eV too low, and that of an oxide of Al and Ti 1.5 eV too high. So a change in the barrier for electrons between insulators was no better than predicting none. "}, "run_times": ["r²SCAN and HSE06 on the channel's crystal in our DFT code (8 atoms): 8 s on 16 vCPUs (Intel Xeon).", "melt, quench and vibrations of the glass with PET-MAD, 6 runs (115 atoms): 1,498 to 3,510 s each on 4 vCPUs (AMD EPYC, Intel Xeon).", "r²SCAN relaxation of the glass in our DFT code, 6 runs (115 atoms): 99 to 531 s each on 16 vCPUs (AMD EPYC, Intel Xeon).", "levels of the glass in our DFT code, once with HSE06 and twice with dielectric-dependent PBE0, 6 runs (115 atoms): 359 to 813 s each on 16 vCPUs (AMD EPYC, Intel Xeon).", "melt and quench of the insulator on the channel with PET-MAD, 10 runs (290 atoms): 817 to 3,696 s each on 16 vCPUs (AMD EPYC, Intel Xeon).", "r²SCAN relaxation of the stack in our DFT code, 10 runs (386 atoms): 225 to 794 s each on 16 vCPUs (AMD EPYC, Intel Xeon)."]}